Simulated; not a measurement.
{"formula": "Cs2WS4", "space_group": "Pnma", "property": "Bader charges", "method": {"name": "r²SCAN+rVV10, with Bader's analysis of the density", "program": "our DFT code", "known_error": "In our tests on over 100 crystals, our DFT code's and VASP's mean charges of an element differed by 0.01 e in the median, and by about 0.3 e at most, in perchlorates, where our DFT code's match a calculation with all the electrons."}, "notes": ["A Bader charge is not an oxidation state: in a salt it's usually smaller, and in an alloy it also counts how the atoms share the space.", "Our own script averages the atoms' charges, and gives any maximum of the density on a bond between two like atoms of a non-metal or metalloid to those atoms.", "The values leave out spin–orbit coupling.", "The remaining notes are on the crystal's structure and ground state.", "The gap in r²SCAN+rVV10 is typically 20 to 30% too narrow, by our tests."], "values": {"mean_charges_e": {"Cs": 0.83, "W": 1.82, "S": -0.87}, "mean_basin_volumes_Å3": {"Cs": 37.3, "W": 15.2, "S": 35.2}}, "structure": {"cell": {"a": 10.023, "b": 7.22, "c": 12.746}, "sites": [["Cs", "4c", 0.0371, 0.25, 0.1687], ["Cs", "4c", 0.3409, 0.25, 0.8964], ["W", "4c", 0.2512, 0.25, 0.5784], ["S", "4c", 0.2085, 0.25, 0.4098], ["S", "4c", 0.4677, 0.25, 0.6066], ["S", "8d", 0.1618, 0.0034, 0.6492]], "relaxed_in": "r²SCAN+rVV10", "starting_structure": "a measured one from the Crystallography Open Database"}, "ground_state": {"method": "r²SCAN+rVV10", "program": "our DFT code", "energy_above_hull_meV_per_atom": 0, "magnetic_order": "none"}, "run_times": {"this_property": ["Our DFT code, r²SCAN+rVV10 single point with Bader charges (28 atoms, 54 k-points): 26 s on 16 vCPUs (AMD EPYC)."]}}